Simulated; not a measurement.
{"formula": "Zr4ZnAlC2", "space_group": "P-6m2", "property": "optical response and colour of a metal", "method": {"name": "r²SCAN", "program": "dft", "known_error": "In our tests on 21 metals, its reflectance near 633 nm missed the measured one by 4 percentage points in the median, but by 19 to 28 in copper, TiN and AuAl₂, and in an earlier test by 38 in VN."}, "notes": ["The spectrum is that of independent particles, without local fields or spin–orbit coupling. The free electrons' damping isn't calculated, but taken as 0.1 eV. The transitions between bands are smeared by 0.1 eV, and their lifetimes, which would smooth peaks and dips, are left out.", "A reflectance is a flat surface's at normal incidence, and the colour is that of its mirror reflection in daylight. They and ε are means over polarisations. The film is free-standing and has that mean ε, and the sunlight is AM1.5G. The sphere is far smaller than the wavelength, and a value for a range is a mean over photon energy. The dip is the lowest clear local minimum from 390 to 750 nm, and its place is only rough.", "The lowest plasmon is taken as the first energy at which ε₁ rises through zero with an ε₂ under 2, or under 5 if that zero is sharp. The strongest peak of energy loss can lie far higher. Over 8 eV ε₁ often grazes zero, so the plasmon can be many eV wide, and another zero could have counted. Its energy hasn't been tested against measurement."], "values": {"unscreened_plasma_energy_of_free_electrons_eV": 3.77, "least_unscreened_plasma_energy_over_polarisations_eV": 1.75, "polarisation_of_plasmon_and_onset": "across c", "lowest_plasmon_eV": 16.4, "interband_onset_eV": null, "reflectance_percent": {"450 nm": 42, "550 nm": 36, "633 nm": 41, "650 nm": 43}, "permittivity_at_633_nm": {"ε1": 1.1, "ε2": 11}, "dip_in_reflectance": {"wavelength_nm": 560, "reflectance_percent": 36}, "interband_ε2": {"0.5 eV": 36, "0.75 eV": 30, "1 eV": 31, "1.25 eV": 24, "1.5 eV": 16, "2 eV": 10, "3 eV": 14, "5 eV": 9.3}, "colour_CIELAB": {"L*": 68, "a*": 3, "b*": -5, "C*": 6}, "sunlight_absorbed_by_an_opaque_piece_percent": 48, "daylight_through_a_10_nm_film_percent": 39, "width_of_hyperbolic_range_eV": 0.0, "absorption_of_a_small_sphere_in_water_um2_per_um3": {"400 to 700 nm": 16, "700 to 1350 nm": 7.1}, "mean_interband_ε2_from_800_to_2500_nm": 27}, "structure": {"cell": {"a": 3.315, "c": 14.496}, "sites": [["Zr", "2g", 0, 0, 0.336], ["Zr", "2h", "1/3", "2/3", 0.1605], ["Zn", "1a", 0, 0, 0], ["Al", "1d", "1/3", "2/3", 0.5], ["C", "2i", "2/3", "1/3", 0.2482]], "relaxed_in": "r²SCAN", "starting_structure": "a calculated one from the Open Quantum Materials Database"}, "ground_state": {"method": "r²SCAN", "program": "dft", "energy_above_hull_meV_per_atom": 92, "magnetic_order": "none"}, "notes_on_the_results": {"notes": ["The free electrons' plasma energy is 3.77 eV (4.4 across c and 1.7 along c). The plasmon is given for light polarised across c, where the crystal conducts best. That polarisation's ε₁ first rises through zero at 1.90 eV, but with an ε₂ of 9.2 that is too damped to count as a plasmon. The lowest zero that is sharp, or has little loss, is the plasmon at 16.40 eV.", "Up to 8 eV, the mean ε₂ of the transitions between bands has a local peak of 14 at 3.0 eV. For light polarised across c, the ε₂ of the transitions between bands is already over 1 at 0.3 eV, the lowest energy that is looked at, so no onset is given. A clear window, in which it stays under 1 just above the plasmon, is looked for only where the plasmon lies under 5 eV.", "At 633 nm, depending on the polarisation, it reflects 38% across c and 47% along c, a contrast of 8 points by the unrounded values.", "Between 0.5 and 5 eV, a small sphere of it in water absorbs with its most prominent peak at 1.88 eV, where its cross-section for each volume is 17 μm² per μm³ and ε is −0.49 + 9.2i for the polarisation that absorbs most. By 5 eV that cross-section has risen further, to 43. The sphere's plasmon needs ε₁ near −3.5 and a small ε₂.", "From 0.34 eV to 1.90 eV, ε₁ is negative for one polarisation and positive for another, and that is the widest of several such stretches. But to count as hyperbolic it has to be larger in size than ε₂ in both, and no such range is 0.05 eV wide. Within that stretch it comes nearest at 1.48 eV, where ε is −8.4 + 16i across c and 7.5 + 18i along c."]}, "run_times": {"this_property": ["r²SCAN single point with independent-particle optics (8 atoms, 507 k-points, 99 bands, k·p interpolation between the k-points): 56 s on 4 vCPUs (Intel Xeon)."]}}